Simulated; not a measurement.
{"formula": "SrTaO2N", "space_group": "Ama2", "property": "spin–orbit splittings at the band edges", "method": {"name": "r²SCAN with spin–orbit coupling", "program": "dft", "known_error": "In our tests on 11 semiconductors with no atom heavier than tellurium, r²SCAN's split-off energies were typically 5% under the measured ones (in Carrier and Wei, arXiv:cond-mat/0403409), while its gaps are usually too narrow, and its spin splittings have had only one test against measurement (Sakano et al., arXiv:1205.3005)."}, "notes": ["The bands, and so the gap, were made self-consistent with spin–orbit coupling, with no atom moved.", "Coordinates of k are in the reciprocal axes of the conventional cell.", "The remaining notes are on the crystal's structure and ground state.", "The gap in r²SCAN is typically 20 to 30% too narrow, by our tests.", "With spin–orbit coupling a gap in r²SCAN is usually too narrow, so it needn't be nearer the real one than the gap without."], "values": {"r²SCAN_gap_without_the_coupling_eV": 1.47, "r²SCAN_gap_with_the_coupling_eV": 1.37, "valence_top_at": "zone-boundary point k = (0, 1, 0)", "conduction_bottom_at": "Γ", "valence_spin_splitting_meV": 0, "valence_spin_splitting_coefficient_α_eV_Å": "under 0.05", "conduction_spin_splitting_meV": 0, "conduction_spin_splitting_coefficient_α_eV_Å": 0.11}, "measured": ["Measured on SrTaO2N (alloy, I4/mcm): band gap 2.16 eV (diffuse reflectance).", "Measured on SrTaO2N (perovskite, I4/mcm): optical gap 2.1 eV (powder, from absorption onset wavelength, diffuse reflectance).", "Measured on SrTaO2N (I4/mcm): optical gap 2.1 eV (powder, diffuse reflectance onset)."], "structure": {"cell": {"a": 8.034, "b": 8.161, "c": 7.97}, "sites": [["Sr", "4b", 0.25, 0.0016, 0], ["Sr", "4b", 0.25, 0.0029, 0.4896], ["Ta", "8c", 0.008, 0.2586, 0.247], ["O", "4a", 0, 0, 0.2614], ["O", "4b", 0.25, 0.2583, 0.7912], ["O", "8c", 0.0375, 0.2571, 0.5025], ["N", "4a", 0, 0, 0.747], ["N", "4b", 0.25, 0.2445, 0.2176]], "relaxed_in": "r²SCAN", "starting_structure": "a calculated one from the Materials Project"}, "ground_state": {"method": "r²SCAN", "program": "dft", "energy_above_hull_meV_per_atom": 0, "magnetic_order": "none"}, "notes_on_the_results": {"notes": ["Without the coupling, neither edge is a threefold level that lies clear of the other bands, so no split-off energy is given.", "Spins at the valence edge: the band's two branches lie within 1 meV of each other. Near the zone-boundary point k = (0, 1, 0) they have no splitting that is linear in k, or one with a coefficient under 0.05 eV Å. The fit gives about 0.025, which is too small to be resolved here.", "Spins at the conduction edge: the band's two branches lie within 1 meV of each other. Near Γ they part by 2αk, with a linear coefficient α of 0.11 eV Å along [1 0 0], 0.06 along [0 1 0], and next to nothing at right angles to both. The two branches carry next to no spin. What they have is about 5% of a full spin, and its share on one axis, 85%, doesn't count.", "The remaining notes are on the crystal's structure and ground state.", "The crystal's relaxation began in space group Pm with 20 atoms in the primitive cell, and ended within 0.03 Å of the higher symmetry of space group Ama2."]}, "run_times": {"this_property": ["r²SCAN+SOC single point with band energies (20 atoms, 36 k-points, with a search for the band edges over many further k-points): 60 s on 16 vCPUs (AMD EPYC)."]}}